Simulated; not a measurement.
{"material": "amorphous SiO₂/largely crystalline HfO₂ with an oxide layer of 75% Dy and 25% La", "family": "dipole layers between amorphous silica and largely crystalline hafnia", "design": {"dopant": "La", "codopant": "Dy", "share": 75}, "added_cations_1e14_per_cm2": {"Dy": 5.44, "La": 1.81}, "method": "Learned potentials made this structure. NEP89 quenched the two films, and PET-MAD relaxed them, and then, with every mass set to 25 u, melted the middle of the stack at 5000 K, held it at 3200 K for 4.5 ps, cooled it to 1400 K in 9 ps and then to 100 K, and relaxed it. r²SCAN in our DFT code at 500 eV (PAW, Γ point, dipole correction) then relaxed it for up to 12 steps, towards 0.12 eV/Å. Atoms tagged 0 stayed where the potentials put them, and those tagged 2 moved as one body. The undoped stacks' and crystalline oxides' values were calculated beforehand in our DFT code, with the same PAW files. A threshold shift is the vacuum step of a blank, which is the same stack with a layer of HfO₂, less this stack's. The learned potential is poor for open 4f shells, so it melted Y in place of Dy, and only the DFT relaxation tells the two apart. There Dy is trivalent, with its 4f electrons held in the core, so their levels are left out of the gap.", "check_against_measurements": "This method missed its check: for six elements, differences between mean shifts were 0.32 V off, where 0.25 was allowed and predicting no change gives 0.44. That supports a large change's direction, and not its size. The other quantities are unchecked. Measured with Dy alone, in other stacks: about −0.25 V from a 1 nm cap, of which an unknown share reached the interface (Van Elshocht et al., Journal of Vacuum Science and Technology B 27, 209, 2009).", "limits": "There is no silicon channel, gate metal or fixed charge, and the layer was put at the interface by hand. The potentials have no explicit long-range electrostatics. PET-MAD's energies favour large dipoles more than r²SCAN's do, so it probably exaggerates differences between layers. The slab's free faces can set its gap. The melt's height is fixed by an assumed volume for each oxide, which the added thickness mostly repeats.", "note": "This is one small glass. Its step scatters from glass to glass by 0.6 to 1.2 V, depending on the layer, so only the mean of many is a prediction. A state's shares are as our DFT code divides it among the atoms, and another division would give other shares.", "caution": "Some of these results are doubtful; see the notes after them.", "zero_of_the_shifts": "The blank only adds HfO₂ to HfO₂, which should shift nothing, yet its vacuum step lies 0.26 ± 0.05 V from that of the stack with no layer, for an unknown cause. So the zero of these shifts is unsure by about that much, and those from the blank were mostly more negative than the measured ones.", "threshold_shift_of_all_cells_V": {"mean": -0.403, "standard_error": 0.076, "cells": 128, "mean_from_the_stack_with_no_layer": -0.138}, "r2SCAN": {"vacuum_step_hafnia_less_silica_eV": -0.799, "slab_gap_eV": 4.382, "highest_filled_state_shares": {"O": 0.94, "Si": 0.01, "Hf": 0.02, "La": 0.01, "Dy": 0.02}, "lowest_empty_state_shares": {"O": 0.51, "Si": 0.01, "Hf": 0.4, "La": 0.01, "Dy": 0.06}, "threshold_shift_V": -0.701, "largest_force_left_eV_per_angstrom": 1.492, "dopants": {"Dy": {"effective_coordination_number": 5.06, "oxygen_bond_angstrom": 2.234, "share_of_its_oxygens_on_Si": 0.65, "share_of_its_oxygens_on_Hf": 0.35}, "La": {"effective_coordination_number": 5.81, "oxygen_bond_angstrom": 2.494, "share_of_its_oxygens_on_Si": 0.83, "share_of_its_oxygens_on_Hf": 0.08}}, "Si_O_Si_bridges": 40, "oxygens_on_one_Si": 16, "O_O_bonds": 0}, "structure_from_the_learned_potentials": {"cell_angstrom": [10.5, 10.5, 29.0], "elements": "O Si O O O O Si O O O Si O O O Si O O Si O Si O Si O O O Si O Si Si O Si Si O O O O Si O O O O O Si O O O O O Si Si Si Si O O O O O O O O Si O O Si Si Si O O Si O Si O O Hf O Hf Hf Hf Hf O Hf O Hf Hf O O Hf O Hf O Hf O Hf O O Hf O O O Hf O Hf O O O O O O O O O O Hf O O O O O O O O O O O Hf Hf Hf O Hf O O Hf O O O O Hf O Hf O Hf O O O O O La O O O Dy Dy Dy Dy O O O O Dy O O La Dy O", "tags": "01010000100110100100010101110100001000111101111011010101101111101001001111221122122112121211222211111221222112212122211112221221111212111222212111111111111111111111", "positions_angstrom": [[2.121, 7.28, 5.045], [6.344, 9.657, 9.456], [10.264, 1.556, 7.78], [2.556, 3.378, 15.869], [2.691, 8.242, 7.534], [8.355, 8.876, 6.6], [4.831, 10.38, 5.929], [0.05, 10.174, 5.819], [4.756, 1.173, 11.553], [6.27, 8.581, 8.167], [0.687, 0.964, 6.556], [2.361, 6.846, 12.058], [1.539, 2.679, 9.702], [10.127, 7.461, 5.416], [2.672, 7.008, 13.674], [0.096, 8.623, 7.832], [5.405, 4.219, 6.195], [5.174, 4.95, 9.923], [1.073, 3.748, 7.385], [0.381, 2.865, 8.539], [3.674, 9.359, 5.35], [6.993, 2.32, 13.463], [3.021, 3.514, 5.522], [3.99, 1.146, 16.368], [0.8, 4.905, 5.061], [2.575, 5.012, 15.824], [8.499, 2.249, 14.047], [2.464, 1.708, 15.845], [0.868, 6.426, 5.629], [5.432, 3.349, 10.01], [1.425, 3.586, 5.809], [3.498, 0.993, 8.151], [4.831, 1.484, 5.454], [4.603, 10.494, 7.521], [6.332, 0.854, 9.514], [6.742, 6.724, 6.438], [9.913, 8.779, 6.37], [4.023, 2.496, 7.753], [3.185, 0.53, 9.637], [1.031, 4.937, 11.148], [7.81, 9.345, 10.067], [8.588, 5.162, 12.219], [6.857, 8.356, 6.681], [3.607, 5.266, 10.303], [2.532, 5.482, 14.26], [9.845, 3.525, 9.635], [6.178, 5.737, 10.936], [1.055, 6.288, 7.247], [2.24, 5.98, 10.698], [7.257, 6.102, 12.106], [1.317, 7.613, 8.137], [8.477, 9.109, 11.525], [0.813, 2.128, 5.406], [2.959, 9.887, 12.093], [2.126, 0.716, 7.299], [5.956, 9.756, 18.335], [0.329, 2.443, 12.109], [6.137, 9.443, 5.685], [6.961, 2.394, 11.839], [1.575, 7.051, 9.648], [3.913, 10.398, 10.931], [6.368, 3.584, 14.319], [4.064, 7.647, 14.119], [5.452, 5.758, 6.808], [5.917, 1.947, 10.687], [3.242, 7.932, 6.017], [4.287, 6.706, 6.201], [5.048, 9.304, 10.41], [4.372, 2.923, 6.21], [5.309, 5.519, 8.415], [0.52, 3.351, 10.844], [8.009, 7.548, 11.855], [4.254, 2.002, 20.188], [7.776, 5.733, 18.3], [2.508, 3.385, 21.934], [4.259, 4.799, 22.42], [4.415, 5.617, 18.498], [9.46, 3.098, 19.837], [4.258, 10.046, 22.433], [6.013, 5.911, 22.14], [6.025, 8.362, 19.702], [9.507, 3.381, 21.938], [0.758, 4.796, 22.42], [2.478, 8.567, 19.871], [1.318, 5.841, 16.529], [2.508, 0.659, 22.137], [9.508, 8.41, 19.676], [4.257, 8.672, 23.905], [0.748, 0.672, 18.468], [7.754, 3.424, 23.893], [4.205, 0.579, 18.664], [7.721, 4.531, 20.197], [9.509, 2.13, 23.522], [2.508, 8.633, 21.95], [4.255, 3.427, 23.891], [0.759, 10.044, 22.433], [9.53, 9.704, 18.164], [7.798, 9.71, 20.217], [0.758, 2.044, 20.054], [0.618, 5.606, 18.49], [6.076, 1.135, 14.15], [7.76, 4.797, 22.423], [0.758, 6.231, 23.951], [9.682, 6.432, 14.402], [4.259, 0.988, 23.95], [6.006, 3.386, 21.936], [6.006, 8.634, 21.95], [0.683, 4.547, 20.278], [7.717, 1.959, 20.06], [0.759, 0.987, 23.952], [0.761, 3.425, 23.891], [4.001, 5.599, 16.436], [2.509, 7.378, 23.529], [4.366, 4.551, 20.273], [7.764, 6.23, 23.953], [9.508, 0.654, 22.142], [6.01, 0.659, 22.139], [9.561, 6.978, 17.936], [1.429, 7.942, 14.106], [7.496, 1.05, 16.57], [0.719, 9.778, 20.251], [9.51, 5.909, 22.135], [9.507, 8.63, 21.948], [4.258, 6.232, 23.949], [6.02, 3.115, 19.881], [7.757, 10.044, 22.435], [6.009, 2.135, 23.52], [9.481, 4.426, 18.259], [2.507, 3.167, 19.88], [5.878, 1.754, 18.335], [2.525, 4.705, 18.492], [2.509, 2.135, 23.519], [4.244, 9.767, 20.302], [2.507, 5.911, 22.135], [7.554, 5.609, 16.283], [5.988, 6.939, 18.045], [7.762, 0.565, 18.51], [7.759, 0.985, 23.955], [9.51, 7.377, 23.529], [0.759, 8.672, 23.905], [6.01, 7.38, 23.531], [0.926, 7.272, 19.605], [7.754, 8.671, 23.907], [4.056, 7.28, 19.615], [2.449, 1.098, 14.332], [10.099, 8.906, 11.613], [0.546, 0.29, 13.084], [2.568, 1.803, 18.417], [7.794, 7.241, 19.773], [6.243, 8.956, 15.143], [5.818, 6.907, 15.45], [8.356, 4.681, 14.466], [7.898, 10.339, 14.806], [5.879, 2.401, 16.207], [2.519, 9.73, 18.268], [8.067, 10.198, 12.597], [6.664, 6.136, 13.599], [6.001, 4.318, 18.181], [10.479, 7.789, 15.801], [9.491, 1.707, 18.342], [1.125, 1.112, 16.517], [4.338, 10.066, 14.141], [10.252, 6.798, 12.41], [9.92, 9.61, 14.841]]}, "structure_after_r2SCAN": {"cell_angstrom": [10.5, 10.5, 29.0], "elements": "O Si O O O O Si O O O Si O O O Si O O Si O Si O Si O O O Si O Si Si O Si Si O O O O Si O O O O O Si O O O O O Si Si Si Si O O O O O O O O Si O O Si Si Si O O Si O Si O O Hf O Hf Hf Hf Hf O Hf O Hf Hf O O Hf O Hf O Hf O Hf O O Hf O O O Hf O Hf O O O O O O O O O O Hf O O O O O O O O O O O Hf Hf Hf O Hf O O Hf O O O O Hf O Hf O Hf O O O O O La O O O Dy Dy Dy Dy O O O O Dy O O La Dy O", "tags": "01010000100110100100010101110100001000111101111011010101101111101001001111221122122112121211222211111221222112212122211112221221111212111222212111111111111111111111", "positions_angstrom": [[2.121, 7.28, 5.045], [6.305, 9.683, 9.41], [10.264, 1.556, 7.78], [2.923, 3.327, 15.693], [2.691, 8.242, 7.534], [8.355, 8.876, 6.6], [4.831, 10.38, 5.929], [0.05, 10.174, 5.819], [4.789, 1.117, 11.537], [6.27, 8.581, 8.167], [0.687, 0.964, 6.556], [2.31, 6.966, 12.089], [1.537, 2.674, 9.704], [10.127, 7.461, 5.416], [3.025, 6.997, 13.609], [0.096, 8.623, 7.832], [5.405, 4.219, 6.195], [5.202, 4.903, 9.908], [1.073, 3.748, 7.385], [0.381, 2.865, 8.539], [3.674, 9.359, 5.35], [7.397, 2.009, 13.28], [3.021, 3.514, 5.522], [4.267, 1.057, 16.226], [0.8, 4.905, 5.061], [2.844, 4.951, 15.639], [8.877, 1.368, 13.602], [2.784, 1.663, 15.678], [0.868, 6.426, 5.629], [5.357, 3.296, 10.012], [1.425, 3.586, 5.809], [3.498, 0.993, 8.151], [4.831, 1.484, 5.454], [4.603, 10.494, 7.521], [6.258, 0.865, 9.411], [6.742, 6.724, 6.438], [9.913, 8.779, 6.37], [4.023, 2.496, 7.753], [3.165, 0.557, 9.632], [1.123, 5.029, 11.02], [7.779, 9.45, 10.021], [8.857, 5.064, 12.01], [6.857, 8.356, 6.681], [3.702, 5.388, 10.365], [2.819, 5.436, 14.082], [9.876, 3.577, 9.627], [6.296, 5.533, 10.912], [1.055, 6.288, 7.247], [2.333, 6.091, 10.714], [7.471, 5.929, 11.934], [1.317, 7.613, 8.137], [8.281, 9.0, 11.49], [0.813, 2.128, 5.406], [2.939, 9.83, 12.021], [2.126, 0.716, 7.299], [6.24, 9.73, 18.142], [0.444, 2.705, 12.199], [6.137, 9.443, 5.685], [7.096, 2.251, 11.684], [1.576, 7.143, 9.682], [3.901, 10.378, 10.897], [7.181, 3.369, 14.206], [4.541, 7.42, 13.66], [5.452, 5.758, 6.808], [5.919, 1.901, 10.642], [3.242, 7.932, 6.017], [4.287, 6.706, 6.201], [5.008, 9.29, 10.331], [4.372, 2.923, 6.21], [5.309, 5.519, 8.415], [0.571, 3.449, 10.826], [8.121, 7.331, 11.395], [4.536, 1.978, 19.952], [8.088, 5.74, 18.085], [2.789, 3.349, 21.71], [4.539, 4.763, 22.196], [4.707, 5.585, 18.29], [9.738, 3.068, 19.618], [4.539, 10.011, 22.21], [6.294, 5.875, 21.916], [6.303, 8.33, 19.48], [9.788, 3.346, 21.714], [1.039, 4.761, 22.196], [2.769, 8.544, 19.656], [1.525, 5.676, 16.31], [2.789, 0.623, 21.914], [9.816, 8.389, 19.452], [4.538, 8.637, 23.681], [1.018, 0.646, 18.255], [8.035, 3.388, 23.669], [4.482, 0.556, 18.436], [7.992, 4.511, 19.966], [9.79, 2.095, 23.298], [2.788, 8.597, 21.726], [4.536, 3.391, 23.667], [1.04, 10.009, 22.21], [9.854, 9.665, 17.932], [8.1, 9.685, 19.99], [1.037, 2.01, 19.835], [0.902, 5.563, 18.288], [6.27, 1.073, 14.053], [8.041, 4.761, 22.199], [1.039, 6.195, 23.727], [10.22, 6.487, 14.003], [4.54, 0.952, 23.726], [6.286, 3.351, 21.712], [6.287, 8.599, 21.726], [0.959, 4.509, 20.06], [7.993, 1.938, 19.853], [1.04, 0.951, 23.728], [1.042, 3.39, 23.667], [4.244, 5.606, 16.242], [2.79, 7.342, 23.305], [4.673, 4.529, 20.048], [8.045, 6.195, 23.73], [9.789, 0.618, 21.918], [6.291, 0.624, 21.916], [9.878, 6.955, 17.744], [2.277, 8.077, 14.569], [7.797, 0.961, 16.363], [1.005, 9.752, 20.034], [9.79, 5.873, 21.912], [9.787, 8.595, 21.725], [4.539, 6.196, 23.725], [6.306, 3.101, 19.645], [8.038, 10.009, 22.212], [6.29, 2.099, 23.297], [9.764, 4.394, 18.046], [2.785, 3.133, 19.656], [6.178, 1.722, 18.122], [2.818, 4.681, 18.292], [2.79, 2.1, 23.295], [4.519, 9.743, 20.082], [2.788, 5.876, 21.911], [7.981, 5.707, 16.054], [6.281, 6.893, 17.842], [8.037, 0.542, 18.314], [8.04, 0.95, 23.731], [9.791, 7.342, 23.305], [1.04, 8.637, 23.681], [6.291, 7.344, 23.307], [1.24, 7.243, 19.382], [8.035, 8.635, 23.683], [4.34, 7.262, 19.378], [2.766, 1.11, 14.152], [9.905, 9.055, 11.677], [0.704, 0.484, 13.093], [2.832, 1.79, 18.188], [8.089, 7.23, 19.546], [6.286, 8.862, 15.239], [6.07, 6.797, 15.279], [8.835, 4.784, 14.303], [8.055, 10.066, 14.701], [6.183, 2.293, 15.986], [2.79, 9.71, 18.056], [7.433, 9.642, 12.611], [7.095, 6.042, 13.489], [6.29, 4.292, 17.907], [10.854, 7.754, 15.607], [9.767, 1.68, 18.13], [1.385, 1.104, 16.279], [4.563, 9.895, 13.97], [10.308, 6.839, 11.947], [10.133, 9.461, 14.622]]}, "notes_on_the_results": {"known_limit": "Where our DFT code holds a lanthanide's 4f shell in the core, it uses pslibrary's PAW files with an added f projector. That projector was set by agreement with VASP, so a repeat in VASP isn't wholly independent. "}, "run_times": ["melt and quench of 2 cells with the learned potential PET-MAD, 64 runs (164 atoms): 2,496 to 7,906 s each on 4 vCPUs (AMD EPYC, Intel Xeon).", "r²SCAN relaxation in our DFT code, 128 runs (164 atoms): 144 to 1,318 s each on 16 vCPUs (AMD EPYC, Intel Xeon).", "HSE06 single point in our DFT code, 4 runs (164 atoms): 440 to 667 s each on 16 vCPUs (AMD EPYC)."]}